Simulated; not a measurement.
{"material": "amorphous SiO₂/largely crystalline HfO₂ with an oxide layer of 75% La and 25% Ga", "family": "dipole layers between amorphous silica and largely crystalline hafnia", "design": {"dopant": "La", "codopant": "Ga", "share": 25}, "added_cations_1e14_per_cm2": {"Ga": 1.81, "La": 5.44}, "method": "Learned potentials made this structure. NEP89 quenched the two films, and PET-MAD relaxed them, and then, with every mass set to 25 u, melted the middle of the stack at 5000 K, held it at 3200 K for 4.5 ps, cooled it to 1400 K in 9 ps and then to 100 K, and relaxed it. r²SCAN at 500 eV (PAW, Γ point, dipole correction) then relaxed it for up to 12 steps, towards 0.12 eV/Å. Atoms tagged 0 stayed where the potentials put them, and those tagged 2 moved as one body. The undoped stacks' and crystalline oxides' values were calculated beforehand in the DFT code, with the same PAW files. A threshold shift is the vacuum step of a blank, which is the same stack with a layer of HfO₂, less this stack's.", "check_against_measurements": "This method missed its check: for six elements, differences between mean shifts were 0.32 V off, where 0.25 was allowed and predicting no change gives 0.44. That supports a large change's direction, and not its size. The other quantities are unchecked. No measured shift was compared for Ga.", "limits": "There is no silicon channel, gate metal or fixed charge, and the layer was put at the interface by hand. The potentials have no explicit long-range electrostatics. PET-MAD's energies favour large dipoles more than r²SCAN's do, so it probably exaggerates differences between layers. The slab's free faces can set its gap. The melt's height is fixed by an assumed volume for each oxide, which the added thickness mostly repeats.", "note": "This is one small glass. Its step scatters from glass to glass by 0.6 to 1.2 V, depending on the layer, so only the mean of many is a prediction. A state's shares are as the DFT code divides it among the atoms, and another division would give other shares.", "zero_of_the_shifts": "The blank only adds HfO₂ to HfO₂, which should shift nothing, yet its vacuum step lies 0.26 ± 0.05 V from that of the stack with no layer, for an unknown cause. So the zero of these shifts is unsure by about that much, and those from the blank were mostly more negative than the measured ones.", "threshold_shift_of_all_cells_V": {"mean": -0.557, "standard_error": 0.062, "cells": 128, "mean_from_the_stack_with_no_layer": -0.292}, "r2SCAN": {"vacuum_step_hafnia_less_silica_eV": -1.223, "slab_gap_eV": 3.965, "highest_filled_state_shares": {"O": 0.95, "Si": 0.0, "Hf": 0.05, "La": 0.0, "Ga": 0.0}, "lowest_empty_state_shares": {"O": 0.47, "Si": 0.0, "Hf": 0.29, "La": 0.23, "Ga": 0.0}, "threshold_shift_V": 0.078, "largest_force_left_eV_per_angstrom": 0.052, "dopants": {"Ga": {"effective_coordination_number": 3.92, "oxygen_bond_angstrom": 1.861, "share_of_its_oxygens_on_Si": 0.38, "share_of_its_oxygens_on_Hf": 0.62}, "La": {"effective_coordination_number": 5.69, "oxygen_bond_angstrom": 2.457, "share_of_its_oxygens_on_Si": 0.45, "share_of_its_oxygens_on_Hf": 0.62}}, "Si_O_Si_bridges": 40, "oxygens_on_one_Si": 16, "O_O_bonds": 0}, "structure_from_the_learned_potentials": {"cell_angstrom": [10.5, 10.5, 29.0], "elements": "O O O O O O O O O Si O O Si Si O Si Si Si O O O O O O O Si O O O O O Si O O O O O O O O O O Si Si Si O Si O O O Si O O O Si Si O O Si Si Si O Si O Si Si O O Si O Si Si O Hf O O Hf Hf Hf O O Hf Hf O O O O Hf O O O O Hf Hf Hf Hf Hf O O O O Hf Hf O O O Hf O Hf O O O Hf Hf O O Hf O O Hf O Hf O O O Hf Hf O O O O O O Hf O O O O O O O O O O O La La La La O Ga La O O O O O Ga O La O O O O", "tags": "01101110110101000101001000100111001000011100110111111101000100000100111121112212122111121122111111222112222212221121222222121221111122122212111111111111111111111111", "positions_angstrom": [[2.528, 2.356, 7.722], [2.824, 7.956, 10.873], [8.363, 1.606, 14.733], [9.384, 2.866, 5.449], [2.642, 0.606, 12.136], [2.83, 3.231, 11.887], [8.946, 5.992, 15.05], [5.701, 1.542, 8.107], [4.025, 1.656, 10.19], [1.612, 7.897, 9.831], [9.777, 0.232, 5.718], [0.738, 6.656, 10.354], [1.121, 2.605, 8.496], [7.725, 0.896, 11.452], [4.651, 5.591, 5.179], [5.046, 5.304, 8.333], [5.757, 1.38, 6.494], [9.639, 9.466, 9.763], [10.267, 6.33, 7.534], [7.782, 2.467, 11.847], [6.161, 8.542, 7.836], [0.676, 4.146, 8.339], [2.171, 6.353, 13.122], [8.3, 8.687, 6.167], [2.06, 7.514, 8.32], [2.782, 2.344, 6.103], [3.697, 8.689, 13.047], [6.246, 7.569, 5.393], [6.214, 5.723, 7.301], [8.972, 0.179, 10.633], [0.761, 9.287, 9.969], [9.663, 6.597, 10.717], [2.756, 3.814, 5.415], [6.211, 10.37, 6.02], [6.402, 0.785, 10.511], [10.495, 1.789, 7.654], [9.468, 9.701, 8.173], [2.093, 6.323, 6.01], [4.251, 1.66, 5.881], [4.647, 9.692, 9.38], [1.383, 2.021, 10.009], [6.217, 7.943, 10.626], [6.706, 8.83, 6.339], [8.045, 3.649, 6.035], [3.211, 7.248, 12.278], [4.537, 6.364, 11.983], [3.29, 5.213, 5.998], [2.409, 2.413, 15.077], [9.562, 6.336, 12.297], [4.646, 6.8, 8.993], [2.848, 10.101, 13.417], [5.43, 4.277, 9.464], [7.458, 0.008, 12.818], [9.017, 8.035, 10.263], [1.117, 7.121, 7.048], [6.108, 6.909, 11.902], [1.428, 1.684, 5.454], [7.371, 4.934, 5.207], [9.78, 4.975, 8.3], [2.636, 1.863, 11.064], [6.162, 5.963, 5.696], [6.855, 2.518, 6.058], [9.676, 9.382, 6.602], [8.59, 4.231, 7.475], [10.389, 1.69, 6.022], [5.401, 8.208, 9.222], [3.717, 4.89, 7.528], [0.492, 8.458, 6.357], [5.126, 4.019, 15.118], [9.157, 5.353, 9.766], [5.174, 0.738, 9.457], [7.94, 0.086, 14.381], [3.548, 9.14, 23.821], [1.905, 1.224, 18.977], [5.494, 2.984, 18.906], [4.566, 6.662, 18.036], [1.799, 2.74, 23.391], [1.8, 7.989, 23.388], [2.164, 4.07, 13.822], [7.051, 6.7, 23.757], [3.663, 1.292, 17.775], [3.548, 5.325, 22.29], [5.3, 7.988, 23.389], [1.573, 5.143, 15.535], [5.636, 9.926, 18.15], [0.39, 3.325, 13.451], [1.914, 5.595, 18.047], [0.053, 0.075, 22.29], [0.05, 5.359, 20.239], [3.966, 0.091, 14.577], [0.047, 3.89, 23.814], [5.298, 9.455, 22.001], [1.654, 6.501, 19.765], [5.212, 1.091, 19.37], [5.449, 4.981, 18.911], [5.327, 8.746, 14.658], [7.238, 9.045, 17.42], [10.3, 7.687, 19.322], [0.05, 6.701, 23.757], [3.551, 1.45, 23.763], [1.8, 4.204, 21.999], [0.604, 8.951, 17.995], [3.045, 6.405, 16.574], [8.802, 9.459, 21.997], [1.802, 1.478, 21.809], [8.803, 6.73, 21.803], [8.799, 2.738, 23.384], [0.05, 9.142, 23.815], [8.865, 0.72, 19.638], [7.047, 3.888, 23.81], [5.296, 1.476, 21.803], [7.051, 1.449, 23.754], [8.797, 6.296, 19.513], [0.472, 4.33, 17.257], [5.299, 6.727, 21.805], [6.77, 5.022, 17.406], [5.298, 2.739, 23.384], [8.799, 4.207, 21.996], [8.805, 1.479, 21.801], [0.049, 5.324, 22.289], [1.802, 6.726, 21.806], [7.05, 0.072, 22.288], [1.225, 2.951, 18.518], [3.55, 3.891, 23.817], [6.662, 7.69, 16.015], [7.049, 5.324, 22.289], [3.55, 0.073, 22.294], [5.341, 2.504, 15.713], [3.57, 0.244, 20.126], [9.37, 5.293, 17.897], [1.161, 0.302, 17.381], [0.296, 0.221, 19.989], [1.802, 9.453, 21.997], [8.801, 7.991, 23.385], [6.97, 0.242, 20.158], [3.549, 6.699, 23.761], [0.05, 1.449, 23.76], [5.297, 4.205, 21.994], [3.6, 5.676, 20.172], [7.05, 9.14, 23.814], [2.323, 8.296, 18.979], [1.008, 7.823, 16.472], [6.975, 5.395, 20.131], [8.559, 2.306, 18.731], [3.892, 7.865, 15.58], [0.28, 1.249, 15.024], [7.671, 2.872, 16.782], [5.415, 3.659, 11.534], [0.034, 7.578, 14.333], [6.704, 10.148, 15.399], [3.785, 1.514, 15.931], [4.676, 8.159, 19.703], [1.412, 9.756, 14.004], [4.261, 4.871, 16.172], [9.925, 3.067, 16.179], [7.406, 7.713, 18.823], [6.659, 4.548, 14.834], [7.354, 5.991, 15.926], [4.323, 4.025, 13.73], [8.738, 4.31, 13.215], [9.218, 9.638, 14.695], [8.986, 9.922, 17.963], [6.912, 5.514, 11.886], [6.304, 7.75, 13.274]]}, "structure_after_r2SCAN": {"cell_angstrom": [10.5, 10.5, 29.0], "elements": "O O O O O O O O O Si O O Si Si O Si Si Si O O O O O O O Si O O O O O Si O O O O O O O O O O Si Si Si O Si O O O Si O O O Si Si O O Si Si Si O Si O Si Si O O Si O Si Si O Hf O O Hf Hf Hf O O Hf Hf O O O O Hf O O O O Hf Hf Hf Hf Hf O O O O Hf Hf O O O Hf O Hf O O O Hf Hf O O Hf O O Hf O Hf O O O Hf Hf O O O O O O Hf O O O O O O O O O O O La La La La O Ga La O O O O O Ga O La O O O O", "tags": "01101110110101000101001000100111001000011100110111111101000100000100111121112212122111121122111111222112222212221121222222121221111122122212111111111111111111111111", "positions_angstrom": [[2.528, 2.356, 7.722], [2.895, 8.021, 10.816], [8.566, 1.78, 14.554], [9.384, 2.866, 5.449], [2.701, 0.723, 12.109], [2.937, 3.34, 11.765], [9.144, 6.065, 14.953], [5.701, 1.542, 8.107], [4.045, 1.675, 10.129], [1.652, 7.92, 9.824], [9.777, 0.232, 5.718], [0.796, 6.673, 10.347], [1.121, 2.605, 8.496], [7.778, 0.938, 11.377], [4.651, 5.591, 5.179], [5.046, 5.304, 8.333], [5.757, 1.38, 6.494], [9.676, 9.472, 9.751], [10.267, 6.33, 7.534], [7.9, 2.512, 11.717], [6.161, 8.542, 7.836], [0.676, 4.146, 8.339], [2.322, 6.506, 13.084], [8.3, 8.687, 6.167], [2.06, 7.514, 8.32], [2.782, 2.344, 6.103], [3.9, 8.823, 12.904], [6.246, 7.569, 5.393], [6.214, 5.723, 7.301], [9.019, 0.201, 10.594], [0.794, 9.306, 9.966], [9.721, 6.611, 10.694], [2.756, 3.814, 5.415], [6.211, 10.37, 6.02], [6.416, 0.816, 10.498], [10.495, 1.789, 7.654], [9.468, 9.701, 8.173], [2.093, 6.323, 6.01], [4.251, 1.66, 5.881], [4.66, 9.694, 9.38], [1.388, 2.049, 10.012], [6.315, 7.966, 10.547], [6.706, 8.83, 6.339], [8.045, 3.649, 6.035], [3.367, 7.366, 12.214], [4.66, 6.446, 11.932], [3.29, 5.213, 5.998], [2.616, 2.539, 14.953], [9.665, 6.362, 12.271], [4.654, 6.791, 9.005], [3.027, 10.194, 13.338], [5.47, 4.235, 9.395], [7.505, 0.101, 12.767], [9.064, 8.042, 10.251], [1.117, 7.121, 7.048], [6.239, 6.936, 11.828], [1.428, 1.684, 5.454], [7.371, 4.934, 5.207], [9.78, 4.975, 8.3], [2.689, 1.947, 11.012], [6.162, 5.963, 5.696], [6.855, 2.518, 6.058], [9.676, 9.382, 6.602], [8.59, 4.231, 7.475], [10.389, 1.69, 6.022], [5.41, 8.207, 9.213], [3.717, 4.89, 7.528], [0.492, 8.458, 6.357], [5.32, 4.154, 14.933], [9.194, 5.359, 9.772], [5.187, 0.735, 9.446], [8.113, 0.254, 14.28], [3.832, 9.27, 23.586], [2.192, 1.353, 18.788], [5.782, 3.129, 18.705], [4.778, 6.794, 17.827], [2.083, 2.869, 23.156], [2.083, 8.118, 23.154], [2.342, 4.169, 13.7], [7.334, 6.829, 23.523], [3.94, 1.441, 17.602], [3.832, 5.454, 22.056], [5.583, 8.117, 23.155], [1.728, 5.264, 15.388], [5.908, 10.074, 17.959], [0.578, 3.408, 13.331], [2.174, 5.707, 17.864], [0.336, 0.204, 22.055], [0.323, 5.496, 20.008], [4.179, 0.238, 14.424], [0.33, 4.02, 23.58], [5.581, 9.584, 21.767], [1.906, 6.654, 19.543], [5.498, 1.24, 19.175], [5.656, 5.113, 18.766], [5.56, 8.909, 14.5], [7.516, 9.222, 17.216], [10.557, 7.815, 19.099], [0.334, 6.83, 23.522], [3.834, 1.58, 23.529], [2.083, 4.333, 21.764], [0.869, 9.098, 17.798], [3.239, 6.576, 16.376], [9.085, 9.588, 21.763], [2.085, 1.607, 21.574], [9.086, 6.859, 21.568], [9.083, 2.867, 23.149], [0.334, 9.271, 23.58], [9.146, 0.856, 19.429], [7.33, 4.018, 23.576], [5.579, 1.605, 21.568], [7.334, 1.578, 23.52], [9.047, 6.431, 19.296], [0.714, 4.452, 17.1], [5.583, 6.856, 21.571], [6.92, 5.195, 17.21], [5.581, 2.868, 23.15], [9.082, 4.336, 21.761], [9.088, 1.608, 21.567], [0.332, 5.453, 22.054], [2.085, 6.855, 21.571], [7.333, 0.202, 22.054], [1.51, 3.074, 18.343], [3.833, 4.021, 23.582], [6.9, 7.871, 15.83], [7.332, 5.453, 22.054], [3.833, 0.203, 22.06], [5.567, 2.662, 15.559], [3.86, 0.369, 19.912], [9.566, 5.368, 17.709], [1.452, 0.435, 17.181], [0.576, 0.334, 19.772], [2.086, 9.582, 21.762], [9.084, 8.12, 23.151], [7.256, 0.367, 19.936], [3.832, 6.828, 23.526], [0.333, 1.579, 23.526], [5.58, 4.334, 21.76], [3.87, 5.77, 19.952], [7.333, 9.269, 23.58], [2.583, 8.448, 18.757], [1.258, 7.924, 16.302], [7.244, 5.524, 19.913], [8.809, 2.448, 18.563], [4.137, 8.046, 15.428], [0.497, 1.343, 14.899], [7.919, 3.113, 16.652], [5.574, 3.634, 11.449], [0.198, 7.642, 14.205], [6.896, 10.344, 15.316], [4.026, 1.652, 15.767], [4.955, 8.322, 19.44], [1.623, 9.794, 13.958], [4.424, 5.048, 15.915], [10.168, 3.16, 16.053], [7.678, 7.857, 18.593], [6.837, 4.702, 14.639], [7.513, 6.155, 15.734], [4.5, 4.089, 13.556], [8.912, 4.308, 13.125], [9.379, 9.781, 14.572], [9.27, 10.078, 17.743], [7.028, 5.538, 11.768], [6.494, 7.806, 13.166]]}, "run_times": ["melt and quench of 2 cells with the learned potential PET-MAD, 64 runs (164 atoms): 2,234 to 7,259 s each on 4 vCPUs (AMD EPYC, Intel Xeon).", "r²SCAN relaxation, 128 runs (164 atoms): 120 to 1,363 s each on 16 vCPUs (AMD EPYC, Intel Xeon).", "HSE06 single point, 4 runs (164 atoms): 431 to 812 s each on 16 vCPUs (AMD EPYC, Intel Xeon)."]}